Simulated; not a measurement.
{"material": "Hf0.5Zr0.5O2 with Mg on 6.25% of the cation sites and Nb on 12.5% of the cation sites, stress-free", "series": ["Hf0.5Zr0.5O2 with n Mg on cation sites and 2n Nb on cation sites, in a cell of 32 formula units, stress-free: the number n changes", "Fluorite oxides with 2 Mg on cation sites and 4 Nb on cation sites, in a cell of 32 formula units, stress-free: the host changes", "Hf0.5Zr0.5O2 with 2 X on cation sites and 4 Nb on cation sites, in a cell of 32 formula units, stress-free: the element X changes"], "method": "Plane-wave PAW DFT in our DFT code, with static nuclei, in a neutral periodic cell of 32 formula units, Hf13Zr13Nb4Mg2O64. Structures were searched with the learned potential PET-MAD, which also proposed the steps, and relaxed on r²SCAN+rVV10's forces at the k-point (¼, ¼, ¼). Values in r²SCAN, PBEsol and LDA are each relaxed again in that functional, on its own lattice, and HSE06's are single points on the r²SCAN+rVV10 structures. Energies, gaps and charges are taken on four k-points that include Γ, after a search for lower electronic states, which also tries spin in the main method, and in the others if the gap is narrow. A gap is between the last filled and the first empty level there, a defect's included. The smooth cutoff is centred at 570 eV, or 510 eV in HSE06. The cell's edges are free and its angles held. The polar phase's long axis is a, its polar and spacer layers alternate along b, and its polar axis is c. Space groups are those of the pure oxides. The starting state was tested for a plateau by relaxing its atoms further, towards 0.001 eV/Å, and then its cell if they moved, and any fall of over 0.5 meV per formula unit was kept. The reversed states and any minimum on a route weren't tested so. The cations are in one fixed quasi-random arrangement. Coordinations are Hoppe's effective ones, with their weighted bond lengths. The dopants' and vacancies' sites aren't searched again in the reversed state, so it can differ in energy. Uniform reversal is a climbing elastic band on which the rows of anions along c are held in step, as is the ions' net shift along a and b. The atoms are otherwise free. A barrier is its top over the starting state. That top wasn't tested for a second unstable direction, so a lower way may lie beside it. The polarisation is half the charge that a reversal moves along c, by Berry phases. Those phases, and the images' and the reversed state's energies, are at (¼, ¼, ¼). The steepest slope is the field along c at which the band's own path would run downhill throughout. Nothing is relaxed in a field, so it only estimates the intrinsic coercive field. Real films switch by nuclei and moving walls, at lower fields. The free path holds no atoms, and its barrier depends on the cell's size. It was searched with PET-MAD, on which its way between the saddles rests. The other methods have only the saddle that is highest in the main one.", "known_errors": ["The checks against measurements give mean differences, for r²SCAN+rVV10 unless another method is named. Our marks were set beforehand. A value's is in brackets, and changes between compositions or stresses have to be within 50% of their size, with 80% going the right way.", "The polarisation by the tetragonal route, against spontaneous ones inferred from Y-doped HfO2 films: 12% off on 3 values (mark 20%). This met our marks.", "That polarisation, against √3 times the remanent one of (111) HfO2 films with Ce, Y or Zr: 2.1 times as large on 5 values (mark 20%); the changes are 46% off; 2 of 2 go the right way. This missed our marks. A remanent value counts only the part of a film that is polar and switches.", "The steepest slope of a uniform reversal's energy against its polarisation, on the route where it's least, against the coercive fields along c of (111) HfO2 films with Ce, Y or Zr: 7.7 times as large on 5 values (mark 50%). This missed our marks. Films switch by nuclei and moving walls.", "Barriers have no measured values. Other dopants weren't checked, nor the effects of vacancies or strain.", "VASP's r²SCAN+rVV10 differs by 4% on 22 barriers (of 74 meV per formula unit on average).", "In undoped crystals, on 24 barriers (of 106 meV per formula unit on average), the differences from the RPA are 5% for r²SCAN+rVV10, 7% for r²SCAN, 5% for PBEsol, 9% for LDA and 12% for HSE06.", "The free path is searched twice, the second time harder, and the lower sound one is kept. ", "Our DFT code warns that the Berry phases' mesh is coarse, but 2×2×4 k-points changed 15 polarisations by 0.3% at most.", "Another quasi-random arrangement of the dopants changed 48 uniform barriers by 11% on average, and 37 meV per formula unit at most."], "starting_state": {"r²SCAN+rVV10": {"a_b_c_A": [5.238, 5.008, 5.045], "volume_per_cation_site_A3": 33.08, "by_element": {"Nb": {"coordination": 6.4, "bond_A": 2.038, "bader_charge_e": 2.87}, "Hf": {"coordination": 6.7, "bond_A": 2.127, "bader_charge_e": 2.73}, "Zr": {"coordination": 6.6, "bond_A": 2.137, "bader_charge_e": 2.69}, "Mg": {"coordination": 6.2, "bond_A": 2.146, "bader_charge_e": 1.78}, "O": {"coordination": 3.3, "bond_A": 2.117, "bader_charge_e": -1.33}}, "mean_anion_shifts_from_fluorite_A": {"tetragonal_along_a": 0.359, "polar_along_c": 0.278, "antipolar_along_c": 0.288}}, "gap_eV": {"r²SCAN+rVV10": 3.33, "HSE06": 4.39}}, "uniform_reversal": {"by the tetragonal structure": {"motion": "The threefold oxygens go back through their fluorite sites, and the same layers end polar.", "barrier_meV_per_formula_unit": {"r²SCAN+rVV10": 49.7, "r²SCAN": 44.9, "PBEsol": 48.8, "LDA": 50.8, "HSE06": 42.2}, "polarisation_uC_per_cm2": {"r²SCAN+rVV10": 52.9, "r²SCAN": 50.0, "PBEsol": 53.5, "LDA": 56.3}, "steepest_slope_as_a_field_there_and_back_MV_per_cm": {"r²SCAN+rVV10": [9.3, 12.1], "r²SCAN": [8.7, 10.7], "PBEsol": [9.8, 12.0], "LDA": [9.6, 13.2]}, "reversed_state's_energy_meV_per_formula_unit": {"r²SCAN+rVV10": -9.1, "r²SCAN": -9.7, "PBEsol": -8.4, "LDA": -7.8}, "r²SCAN+rVV10": {"tetragonal_minimum": "a distorted one, in which only 65% of the Hf and Zr that could have eight bonds keep them", "anions'_mean_travel_against_the_cations_A": 0.555, "effective_charge_of_an_anion_over_that_travel_e": -1.97, "images": {"charge_switched_uC_per_cm2": [0.0, 7.3, 15.1, 23.9, 34.6, 39.6, 45.0, 55.2, 64.8, 77.7, 88.2, 97.4, 105.9], "energy_meV_per_formula_unit": [0.0, 7.1, 21.6, 36.3, 43.6, 41.3, 37.5, 44.2, 49.8, 42.5, 21.6, -0.1, -9.1], "largest_force_left_eV_per_A": 0.04}}, "top": {"r²SCAN+rVV10": {"a_b_c_A": [5.24, 5.042, 5.052], "volume_per_cation_site_A3": 33.37, "by_element": {"Nb": {"coordination": 5.4, "bond_A": 1.986, "bader_charge_e": 2.87}, "Hf": {"coordination": 6.1, "bond_A": 2.113, "bader_charge_e": 2.73}, "Zr": {"coordination": 6.4, "bond_A": 2.135, "bader_charge_e": 2.69}, "Mg": {"coordination": 5.0, "bond_A": 2.08, "bader_charge_e": 1.77}, "O": {"coordination": 3.0, "bond_A": 2.1, "bader_charge_e": -1.34}}, "mean_anion_shifts_from_fluorite_A": {"tetragonal_along_a": 0.332, "polar_along_c": -0.06, "antipolar_along_c": -0.099}}, "gap_eV": {"r²SCAN+rVV10": 3.4, "HSE06": 4.49}}}, "with the layers changing roles": {"motion": "The spacer layers turn polar as the polar ones turn into spacers. Halfway is the Pbcn structure, or the tetragonal one where the antipolar shift vanishes.", "barrier_meV_per_formula_unit": {"r²SCAN+rVV10": 49.6, "r²SCAN": 40.1, "PBEsol": 47.3, "LDA": 53.8, "HSE06": 35.9}, "polarisation_uC_per_cm2": {"r²SCAN+rVV10": 53.4, "r²SCAN": 50.6, "PBEsol": 53.9, "LDA": 56.5}, "steepest_slope_as_a_field_there_and_back_MV_per_cm": {"r²SCAN+rVV10": [8.4, 9.6], "r²SCAN": [7.1, 7.7], "PBEsol": [8.7, 9.4], "LDA": [9.7, 10.8]}, "reversed_state's_energy_meV_per_formula_unit": {"r²SCAN+rVV10": 1.4, "r²SCAN": 1.0, "PBEsol": 1.5, "LDA": 1.5}, "antipolar_shift_near_halfway_A": {"r²SCAN+rVV10": 0.19, "r²SCAN": 0.21, "PBEsol": 0.18, "LDA": 0.15}, "r²SCAN+rVV10": {"anions'_mean_travel_against_the_cations_A": 0.555, "effective_charge_of_an_anion_over_that_travel_e": -1.99, "images": {"charge_switched_uC_per_cm2": [0.0, 6.1, 12.8, 20.4, 29.9, 42.5, 58.6, 67.5, 76.2, 83.1, 89.6, 95.7, 100.1, 104.4, 106.8], "energy_meV_per_formula_unit": [0.0, 4.7, 15.5, 28.3, 40.3, 47.4, 49.7, 47.6, 42.4, 36.0, 26.3, 14.4, 6.8, 2.1, 1.4], "largest_force_left_eV_per_A": 0.07}}, "top": {"r²SCAN+rVV10": {"a_b_c_A": [5.293, 5.029, 5.06], "volume_per_cation_site_A3": 33.68, "by_element": {"Nb": {"coordination": 5.7, "bond_A": 2.004, "bader_charge_e": 2.88}, "Hf": {"coordination": 6.2, "bond_A": 2.111, "bader_charge_e": 2.73}, "Zr": {"coordination": 6.2, "bond_A": 2.122, "bader_charge_e": 2.69}, "Mg": {"coordination": 5.9, "bond_A": 2.106, "bader_charge_e": 1.77}, "O": {"coordination": 3.1, "bond_A": 2.099, "bader_charge_e": -1.34}}, "mean_anion_shifts_from_fluorite_A": {"tetragonal_along_a": 0.361, "polar_along_c": -0.025, "antipolar_along_c": 0.186}}, "gap_eV": {"r²SCAN+rVV10": 3.07, "HSE06": 4.17}}}, "across the cation planes": {"motion": "The threefold oxygens go on through a plane of cations, by the Pbcm structure. That moves charge the opposite way to the other two routes.", "barrier_meV_per_formula_unit": {"r²SCAN+rVV10": 143.8, "r²SCAN": 155.8, "PBEsol": 146.2, "LDA": 143.7, "HSE06": 172.1}, "polarisation_uC_per_cm2": {"r²SCAN+rVV10": 69.0, "r²SCAN": 71.2, "PBEsol": 68.8, "LDA": 68.2}, "steepest_slope_as_a_field_there_and_back_MV_per_cm": {"r²SCAN+rVV10": [15.1, 16.5], "r²SCAN": [15.9, 17.7], "PBEsol": [15.6, 17.1], "LDA": [15.7, 16.8]}, "reversed_state's_energy_meV_per_formula_unit": {"r²SCAN+rVV10": 4.8, "r²SCAN": 4.4, "PBEsol": 4.3, "LDA": 4.6}, "r²SCAN+rVV10": {"anions'_mean_travel_against_the_cations_A": 0.706, "effective_charge_of_an_anion_over_that_travel_e": -2.02, "images": {"charge_switched_uC_per_cm2": [0.0, 8.8, 19.4, 33.0, 50.3, 69.9, 88.0, 104.5, 118.5, 129.3, 138.0], "energy_meV_per_formula_unit": [0.0, 8.7, 35.5, 77.4, 123.1, 143.7, 127.9, 84.5, 38.8, 12.6, 4.8], "largest_force_left_eV_per_A": 0.04}}, "top": {"r²SCAN+rVV10": {"a_b_c_A": [5.257, 4.946, 4.976], "volume_per_cation_site_A3": 32.34, "by_element": {"Nb": {"coordination": 5.6, "bond_A": 1.996, "bader_charge_e": 2.86}, "Hf": {"coordination": 6.3, "bond_A": 2.119, "bader_charge_e": 2.72}, "Zr": {"coordination": 6.2, "bond_A": 2.126, "bader_charge_e": 2.67}, "Mg": {"coordination": 5.8, "bond_A": 2.125, "bader_charge_e": 1.77}, "O": {"coordination": 3.0, "bond_A": 2.091, "bader_charge_e": -1.33}}, "mean_anion_shifts_from_fluorite_A": {"tetragonal_along_a": 0.359, "polar_along_c": 0.633, "antipolar_along_c": 0.637}}, "gap_eV": {"r²SCAN+rVV10": 3.03, "HSE06": 4.05}}}}, "easiest_uniform_route": {"r²SCAN+rVV10": "with the layers changing roles or by the tetragonal structure (within 2 meV)", "r²SCAN": "with the layers changing roles", "PBEsol": "with the layers changing roles or by the tetragonal structure (within 2 meV)", "LDA": "by the tetragonal structure", "HSE06": "with the layers changing roles"}, "lowest_free_path_found": {"search": "PET-MAD relaxed 14 paths, towards 3 reversed states. The one that was kept, by its r²SCAN+rVV10 top, began as the route by the tetragonal structure, taken as a moving front. It has 2 high summits in PET-MAD, of which r²SCAN+rVV10 refined 1.", "barrier_meV_per_formula_unit": {"r²SCAN+rVV10": 39.5, "r²SCAN": 33.6, "PBEsol": 37.6, "LDA": 41.8, "HSE06": 28.5}, "r²SCAN+rVV10": {"barrier_eV_per_cell": 1.26, "barrier_over_the_lowest_uniform_one": 0.8, "rows_of_oxygen_at_the_top": {"under a fifth of the way": 0, "on their way": 8, "over four fifths of the way": 0}}, "top": {"r²SCAN+rVV10": {"a_b_c_A": [5.257, 5.037, 5.061], "volume_per_cation_site_A3": 33.5, "by_element": {"Nb": {"coordination": 5.2, "bond_A": 1.976, "bader_charge_e": 2.87}, "Hf": {"coordination": 6.3, "bond_A": 2.118, "bader_charge_e": 2.73}, "Zr": {"coordination": 6.3, "bond_A": 2.132, "bader_charge_e": 2.69}, "Mg": {"coordination": 5.3, "bond_A": 2.093, "bader_charge_e": 1.77}, "O": {"coordination": 3.1, "bond_A": 2.101, "bader_charge_e": -1.34}}, "mean_anion_shifts_from_fluorite_A": {"tetragonal_along_a": 0.342, "polar_along_c": -0.046, "antipolar_along_c": -0.13}}, "gap_eV": {"r²SCAN+rVV10": 3.47, "HSE06": 4.56}}}, "changes": {"from": "Hf0.5Zr0.5O2, stress-free", "the barrier to uniform reversal by the tetragonal structure, in meV per formula unit": {"r²SCAN+rVV10": -12.5, "r²SCAN": -16.2, "PBEsol": -10.4, "LDA": -6.1, "HSE06": -17.2, "methods_agree_on_the_sign": "yes"}, "the barrier to uniform reversal with the layers changing roles, in meV per formula unit": "Not compared, as the two cases' bands pass by different structures halfway.", "the barrier to uniform reversal across the cation planes, in meV per formula unit": {"r²SCAN+rVV10": -4.4, "r²SCAN": -6.0, "PBEsol": -6.2, "LDA": -4.6, "HSE06": -9.4, "methods_agree_on_the_sign": "yes"}, "the barrier on the lowest free path found, in meV per formula unit": {"r²SCAN+rVV10": -17.3, "r²SCAN": -27.8, "PBEsol": -18.7, "LDA": -14.1, "methods_agree_on_the_sign": "yes", "note": "The two paths lead to different reversed states, by different routes, which the methods can rank differently."}, "the polarisation that reverses by the tetragonal structure, in μC/cm²": {"r²SCAN+rVV10": -0.9, "r²SCAN": -2.0, "PBEsol": -1.0, "LDA": -0.4, "methods_agree_on_the_sign": "yes"}, "the polarisation that reverses across the cation planes, in μC/cm²": {"r²SCAN+rVV10": 1.7, "r²SCAN": 2.7, "PBEsol": 1.8, "LDA": 1.5, "methods_agree_on_the_sign": "yes"}}, "r²SCAN+rVV10_structure_at_the_top_with_the_layers_changing_roles": {"cell_A": [[10.587, 0.0, 0.0], [0.0, 10.059, 0.0], [0.0, 0.0, 10.121]], "fractional_positions": {"Nb": "0.0195 0.9956 0.0252; 0.5077 0.5053 0.5076; 0.4766 0.7464 0.7669; 0.7478 0.4923 0.2717", "Hf": "0.0093 0.0071 0.5146; 0.9690 0.2528 0.7724; 0.0167 0.5034 0.5115; 0.0017 0.7568 0.2728; 0.2595 0.2429 0.5104; 0.2586 0.7372 0.5080; 0.4691 0.2505 0.7696; 0.5127 0.4825 0.0387; 0.4909 0.7518 0.2734; 0.7226 0.0085 0.7670; 0.7630 0.2617 0.0282; 0.7604 0.2380 0.5091; 0.7710 0.7625 0.0295", "Zr": "0.0093 0.2558 0.2746; 0.0198 0.4970 0.0284; 0.9765 0.7451 0.7634; 0.2538 0.9988 0.2700; 0.2309 0.0043 0.7630; 0.2715 0.2650 0.0360; 0.2253 0.4925 0.7734; 0.2674 0.7517 0.0228; 0.5191 0.9945 0.0282; 0.5077 0.0173 0.5056; 0.7444 0.9973 0.2743; 0.7254 0.4994 0.7707; 0.7568 0.7437 0.5169", "Mg": "0.2424 0.4995 0.2681; 0.4891 0.2532 0.2682", "O": "0.1702 0.1084 0.1216; 0.1130 0.1220 0.3790; 0.1426 0.1285 0.6261; 0.0624 0.1032 0.8741; 0.1167 0.3675 0.1556; 0.1564 0.3773 0.4107; 0.0661 0.3889 0.6658; 0.1448 0.3667 0.9089; 0.1722 0.6119 0.1171; 0.1059 0.6276 0.3773; 0.1513 0.6200 0.6247; 0.0744 0.6116 0.8712; 0.1112 0.8736 0.1536; 0.1535 0.8780 0.4051; 0.0721 0.8877 0.6613; 0.1647 0.8892 0.9173; 0.4196 0.1373 0.1209; 0.3622 0.1245 0.3810; 0.3915 0.1148 0.6335; 0.3184 0.1470 0.8723; 0.3719 0.3910 0.1592; 0.4254 0.3645 0.4295; 0.3166 0.3543 0.6642; 0.3965 0.3869 0.9052; 0.4314 0.6467 0.1170; 0.3628 0.6172 0.3830; 0.4070 0.6201 0.6275; 0.3218 0.6464 0.8621; 0.3667 0.8810 0.1544; 0.3994 0.8710 0.4077; 0.3192 0.8485 0.6658; 0.4178 0.8687 0.9010; 0.6796 0.1010 0.1168; 0.6167 0.1361 0.3790; 0.6402 0.1304 0.6281; 0.5678 0.1093 0.8703; 0.6228 0.3619 0.1658; 0.6716 0.4009 0.4191; 0.5626 0.3955 0.6571; 0.6438 0.3725 0.9092; 0.6810 0.5991 0.1283; 0.6042 0.6215 0.3764; 0.6472 0.6238 0.6269; 0.5649 0.6179 0.8722; 0.6200 0.8566 0.1576; 0.6480 0.8803 0.4090; 0.5653 0.8804 0.6623; 0.6677 0.8809 0.9101; 0.9319 0.1463 0.1127; 0.8659 0.1206 0.3773; 0.8920 0.1208 0.6293; 0.8164 0.1446 0.8733; 0.8648 0.3889 0.1630; 0.9078 0.3657 0.4101; 0.8149 0.3559 0.6642; 0.8947 0.3820 0.9104; 0.9241 0.6491 0.1241; 0.8504 0.6198 0.3710; 0.8971 0.6206 0.6242; 0.8197 0.6438 0.8748; 0.8709 0.8953 0.1541; 0.9027 0.8660 0.4095; 0.8194 0.8623 0.6641; 0.9193 0.8751 0.9165"}}, "run_times": ["tighter r²SCAN+rVV10 relaxations of the phases in our DFT code, 14 runs (96 atoms): 55 to 152 s each on 8 vCPUs (AMD EPYC 9755).", "one route's r²SCAN+rVV10 relaxations and elastic bands in our DFT code, with starts and steps from PET-MAD, 4 runs (96 atoms): 767 to 1,862 s each on 8 vCPUs (AMD EPYC 9755).", "a search for paths with PET-MAD, and its r²SCAN+rVV10 saddles in our DFT code, 2 runs (96 atoms): 1,808 to 2,607 s each on 16 vCPUs (AMD EPYC 9755, Intel Xeon 6975P-C).", "r²SCAN+rVV10 single points in our DFT code, with a search for lower electronic states and Bader charges (96 atoms): 2,010 s on 8 vCPUs (AMD EPYC 9755).", "the phases, bands and saddle relaxed again in r²SCAN, in our DFT code, with steps from PET-MAD (96 atoms): 2,049 s on 8 vCPUs (AMD EPYC 9755).", "tighter r²SCAN relaxations of the phases in our DFT code (96 atoms): 212 s on 8 vCPUs (AMD EPYC 9755).", "r²SCAN single points in our DFT code, with a search for lower electronic states (96 atoms): 788 s on 8 vCPUs (AMD EPYC 9755).", "the phases, bands and saddle relaxed again in PBEsol, in our DFT code, with steps from PET-MAD (96 atoms): 1,306 s on 8 vCPUs (AMD EPYC 9755).", "tighter PBEsol relaxations of the phases in our DFT code (96 atoms): 242 s on 8 vCPUs (AMD EPYC 9755).", "PBEsol single points in our DFT code, with a search for lower electronic states (96 atoms): 224 s on 8 vCPUs (AMD EPYC 9755).", "the phases, bands and saddle relaxed again in LDA, in our DFT code, with steps from PET-MAD (96 atoms): 1,863 s on 8 vCPUs (AMD EPYC 9755).", "tighter LDA relaxations of the phases in our DFT code (96 atoms): 224 s on 8 vCPUs (AMD EPYC 9755).", "LDA single points in our DFT code, with a search for lower electronic states (96 atoms): 211 s on 8 vCPUs (AMD EPYC 9755).", "HSE06 single points in our DFT code, with a search for lower electronic states (96 atoms): 65 s on one H100.", "r²SCAN+rVV10 single points in our DFT code, with a search for lower electronic states and Berry phases (96 atoms): 2,250 s on 8 vCPUs (AMD EPYC 9755).", "r²SCAN single points in our DFT code, with a search for lower electronic states and Berry phases (96 atoms): 2,172 s on 8 vCPUs (AMD EPYC 9755).", "PBEsol single points in our DFT code, with a search for lower electronic states and Berry phases (96 atoms): 608 s on 8 vCPUs (AMD EPYC 9755).", "LDA single points in our DFT code, with a search for lower electronic states and Berry phases (96 atoms): 656 s on 8 vCPUs (AMD EPYC 9755).", "r²SCAN+rVV10 single points in our DFT code, with a search for lower electronic states, 2 runs (96 atoms): 365 s each on 8 vCPUs (AMD EPYC 9755)."]}